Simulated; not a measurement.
{"formula": "Na4BaSi2Se6", "space_group": "C2", "property": "band gap", "method": {"name": "HSE06, without phonons or spin–orbit coupling, but for the values that name the coupling", "program": "dft", "known_error": "In our tests on 150 semiconductors to which it gave 1 to 4 eV, HSE06 missed the measured gap by 0.3 eV on average, and was up to about 1 eV too narrow in ionic ones."}, "notes": ["HSE06's band edges were sought on its k-mesh, at points where the ground state's bands lie at or near their edges, and where its own levels pointed to a narrower gap. So a place that symmetry doesn't fix is usually taken from those bands, and is only rough.", "Coordinates of k are in the reciprocal axes of the conventional cell."], "structure": {"cell": {"a": 7.19, "b": 12.398, "c": 7.962, "beta": 107.83}, "sites": [["Na", "2a", 0, 0, 0], ["Na", "2a", 0, 0.3192, 0], ["Na", "2a", 0, 0.6563, 0], ["Na", "2b", 0, 0.4909, 0.5], ["Ba", "2b", 0, 0.1584, 0.5], ["Si", "4c", 0.0506, 0.8259, 0.6555], ["Se", "4c", 0.2176, 0.836, 0.2498], ["Se", "4c", 0.2196, 0.6691, 0.752], ["Se", "4c", 0.2502, 0.9712, 0.7544]], "relaxed_in": "r²SCAN+rVV10", "starting_structure": "a calculated one from the Open Quantum Materials Database"}, "values": {"band_gap_eV": 3.55, "gap_type": "indirect", "valence_top_at": "zone-boundary point k = (0, 1, 0.5)", "conduction_bottom_at": "near k = (0.32, 1, −0.43)", "least_direct_gap_eV": 3.61, "least_direct_gap_at": "near k = (0.68, 0, −0.48)", "band_gap_with_spin_orbit_eV": 3.53}, "ground_state": {"method": "r²SCAN+rVV10", "program": "dft", "energy_above_hull_meV_per_atom": 0, "band_gap_eV": 3.04, "magnetic_order": "none"}, "notes_on_the_results": {"notes": ["The gap with spin–orbit coupling is HSE06's, less the 0.02 eV that the coupling takes from the gap in r²SCAN on this structure."]}, "run_times": {"this_property": ["HSE06 single point with band energies (13 atoms, 3×3×3 k-mesh, bands at 7 k-points): 20 s on 16 vCPUs (AMD EPYC).", "r²SCAN single point, 2 runs (13 atoms): 17 s (30 k-points) and 35 s (108 k-points) on 4 vCPUs (Intel Xeon).", "r²SCAN single point with band energies (13 atoms, 30 k-points, bands at 70 k-points): 10 s on 16 vCPUs (AMD EPYC).", "r²SCAN single point with band energies, 2 runs (13 atoms, 30 k-points): 29 s (bands at 22 k-points) and 35 s (bands at 27 k-points) on 4 vCPUs (Intel Xeon).", "r²SCAN+SOC single point with band energies (13 atoms, 30 k-points, with a search for the band edges over many further k-points): 3.1 min on 16 vCPUs (Intel Xeon).", "Together these used 65 vCPU-minutes.", "Of these, the runs added for a study of the band edges with spin–orbit coupling (methods run: r²SCAN, r²SCAN+SOC) used 60 vCPU-minutes.", "A calculation may also rest on runs that weren't added for it."]}}